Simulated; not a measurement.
{"formula": "Y5Ni2", "space_group": "C2/c", "property": "electric field gradients and quadrupole couplings", "method": {"name": "r²SCAN", "program": "our DFT code", "known_error": "In our tests on 74 crystals, 83 quadrupole couplings of various elements lay typically 10% from the measured ones, and within 25% four times in five, though small ones can be far off."}, "notes": ["The gradients are for atoms at rest. Vzz is the tensor's principal value of largest size. A coupling is the size of eQVzz/h, for the isotope's tabulated quadrupole moment Q (Stone, IAEA, INDC(NDS)-0833, 2021). A site's number counts its element's sites in the structure's order.", "The gradient at Ni is less sure than the known error says. In our repeats of gradients over 0.3 × 10²¹ V/m² that passed our other checks, our DFT code's and VASP's sizes differed by over a quarter at 17 of 48 sites of Ni and 12 of 44 of Ir, against 4% of all others."], "caution": "Some of these results are doubtful; see the notes after them.", "structure": {"cell": {"a": 16.503, "b": 6.406, "c": 6.834, "beta": 96.03}, "sites": [["Y", "4e", 0, 0.0641, 0.25], ["Y", "8f", 0.096, 0.3938, 0.9186], ["Y", "8f", 0.2148, 0.0641, 0.3147], ["Ni", "8f", 0.1102, 0.2062, 0.5683]], "relaxed_in": "r²SCAN", "starting_structure": "a calculated one from the Alexandria database"}, "values": {"sites": {"Y1": {"Vzz_1e21_V_per_m2": -0.83, "asymmetry": 0.42}, "Y2": {"Vzz_1e21_V_per_m2": 3.76, "asymmetry": 0.67}, "Y3": {"Vzz_1e21_V_per_m2": -6.0, "asymmetry": 0.37}, "Ni": {"Vzz_1e21_V_per_m2": 6.13, "asymmetry": 0.92, "Vzz_axis": "at 19° to its shortest bond (to Y)", "isotope": "61Ni", "quadrupole_coupling_size_MHz": 24.0, "highest_NQR_line_MHz": 13.6}}}, "ground_state": {"method": "r²SCAN", "program": "our DFT code", "energy_above_hull_meV_per_atom": 6, "magnetic_order": "none"}, "notes_on_the_results": {"notes": ["By Löwdin's projections, Ni's d orbitals hold 8.87 electrons, and dxy + dx²−y² − (dxz + dyz)/2 − dz² is +0.02, with z along the axis of Vzz. These counts move charge from anions to cations, so they compare only between sites with like neighbours, and to about 0.03 electron. A positive imbalance makes Vzz more positive, but uneven p orbitals, which aren't counted, often outweigh it.", "At Y1, Y2 and Y3, a coarser mesh of k-points may change the gradient by up to a quarter, or by 0.04 × 10²¹ V/m² where it is small.", "Where the asymmetry is near 1, Vzz's sign and axis say little."]}, "run_times": {"this_property": ["Our DFT code, r²SCAN single point with electric field gradients, 2 runs (14 atoms): 20 s (240 k-points) and 46 s (560 k-points) on 16 vCPUs (AMD EPYC).", "Our DFT code, r²SCAN single point (14 atoms, 240 k-points): 23 s on 16 vCPUs (AMD EPYC).", "Together these used 24 vCPU-minutes."]}}